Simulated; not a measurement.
{"fragment": "C6H6", "formula": "C6H6", "abbreviations": {"C6H6": "benzene, C6H6"}, "face": "tetragonal MoSi₂(112)", "about": "Part of a network of reactions for the thermal atomic layer deposition of MoSi2 on itself. The slab was cut from the crystal at rev-vdW-DF2's lattice (a = 3.215, c = 7.867 Å), and is 8.3 Å thick, with its lowest 57% of atoms held and Si outermost. In rev-vdW-DF2 it had the lowest surface energy of 19 endings of 9 low-index faces that aren't polar, each in its smallest cell, at chemical potentials midway between those of the film's equilibria with its two neighbouring solids. In rev-vdW-DF2's tests of this slab with Cl, CO and an adatom, a finer k-mesh than the energies' moved an energy of adsorption by up to 0.02 eV (1.8%), a wider cell (where the site was the same) by 0.03 eV (2.3%), and more held layers by 0.09 eV (7.4%), where the percentages are of those energies' mean size. Its outer atoms shift off their symmetric places, in patterns that lie within 0.02 eV a cell of one another. The film is taken to be this form of the crystal, though it may grow in another, or be amorphous.", "method": "Plane-wave PAW DFT. rev-vdW-DF2 made the structures and vibrations, from starts that learned potentials proposed, and r²SCAN+rVV10, optB88-vdW and RPBE are single points on those structures. optB88-vdW is close kin to rev-vdW-DF2, so their agreement shows little, and RPBE has no dispersion, so it binds large fragments too weakly. A star marks what is adsorbed. Each fragment is alone in its cell on a clean face, where a film that grows is crowded and rough. Energies are electronic, with no zero-point energy unless they say so. The slab is Mo24Si60, with its lowest 48 atoms held, in a cell of 1.24 nm² by 25 Å, with a dipole correction. Its k-mesh is 2×2 shifted for structures and 3×3 for energies, which are extrapolated from a Gaussian smearing of 0.2 eV. Each energy had a search for lower electronic states. rev-vdW-DF2's also tested for a magnet, and the other methods have spin only where it found one. Free molecules and solids were relaxed in rev-vdW-DF2 too, in cells and meshes of their own, and each method has one cutoff for them and the slab. Atoms count as bonded within 1.22 times the sum of their covalent radii plus 0.1 Å, and hollows of different stacking aren't told apart. Wavenumbers are with the slab held still, so by the reduced mass the stretch of a bond to one of its atoms is too low, by up to about half where that atom is much the lighter.", "search": "The learned potential PET-MAD relaxed 112 starts, which were made by docking it at random sites. It then tried 96 changes to the lowest. Another learned potential relaxed 144 more starts. DFT relaxed 5 of the proposed structures.", "known_errors": ["Against 9 binding energies of H, O and small molecules on Ru, Rh and Ir, derived from measurements, the mean absolute error was 0.33 eV (29% of the mean size) in rev-vdW-DF2, 0.49 (43%) in r²SCAN+rVV10, 0.33 (29%) in optB88-vdW and 0.29 (25%) in RPBE. In rev-vdW-DF2, all of them were too strong. RPBE's error is mostly that of NH₃ and two alkanes, which it binds too weakly or not at all. In rev-vdW-DF2, 7 differences between them of over 0.2 eV (0.61 on average) were 25% off, and 100% had the right sign. So rev-vdW-DF2 missed our pass mark (0.2 eV and 25%, with differences under 50% off and 85% right in sign). Trends between faces are barely tested. No measured case had a halogen, a precursor or a large ligand, or was on Mo or a compound.", "A random 75 early fragments were searched again, about three times as hard and from another seed. In rev-vdW-DF2 that found a state over 0.1 eV lower (3% of a mean formation energy) in 6 of them, by at most 0.8 eV. The larger ones among them had had about 50 to 65 starts on PET-MAD, where later ones have 112."], "first_starts_that_became_something_else_on_PET-MAD": {"cyclo[CCHCHCHCHCH]* + H*": 1}, "adsorption_energy_eV": {"reaction": "C6H6(g) → C6H6*", "rev-vdW-DF2": -0.87, "r²SCAN+rVV10": -0.94, "optB88-vdW": -0.87, "RPBE": 0.23, "range": "1.17 eV, 161% of their mean size (0.07 eV without RPBE)", "signs": "differ, but only by RPBE's"}, "formation_energy_eV": {"reaction": "6 CH4(g) → C6H6* + 9 H2(g)", "rev-vdW-DF2": 5.49, "r²SCAN+rVV10": 6.32, "optB88-vdW": 5.41, "RPBE": 7.23, "range": "1.82 eV, 30% of their mean size (0.91 eV without RPBE)", "signs": "agree"}, "desorption": {"about": "Whole, by detailed balance with an ideal gas, assuming that every collision sticks with no barrier, on 15 sites a nm². It may react sooner. The adsorbate's atoms vibrate harmonically on a rigid slab, with imaginary modes and those under 50 cm⁻¹ raised to that, which understates the entropy of what is loosely bound.", "°C": [200, 300, 400], "rev-vdW-DF2_zero_point_change_on_adsorbing_eV": -0.0, "free_energy_of_adsorption_at_10_Pa_eV": {"rev-vdW-DF2": [0.42, 0.68, 0.94], "r²SCAN+rVV10": [0.34, 0.6, 0.86], "optB88-vdW": [0.41, 0.67, 0.94]}, "log10_rate_constant_per_s": {"rev-vdW-DF2": [8.4, 9.9, 10.9], "r²SCAN+rVV10": [7.6, 9.2, 10.3], "optB88-vdW": [8.3, 9.9, 10.9], "range": [0.8, 0.7, 0.6]}, "unbound_at_this_structure_or_too_weakly_bound_for_a_rate_in": ["RPBE"]}, "in_rev-vdW-DF2": {"bonded": "C to 1 Si (×2)", "bonds_to_the_slab_Å": {"C5–Si(s)": [2.02], "C11–Si(s)": [2.02]}, "own_bonds_Å": {"C1–C3": 1.35, "C3–C5": 1.49, "C5–C7": 1.48, "C7–C9": 1.36, "C1–C11": 1.49, "C9–C11": 1.48}, "bader_charge_e": -1.01, "bader_charges_e": {"C1": -0.04, "C3": -0.04, "C5": -0.49, "C7": -0.05, "C9": -0.05, "C11": -0.49}, "work_function_eV": {"clean": 4.58, "with_it": 4.29}, "largest_move_of_a_slab_atom_Å": 0.42, "wavenumbers_cm-1": "91 119 145 207 228 309 448 454 551 575 651 726 761 852 873 909 936 949 964 985 1034 1054 1137 1175 1289 1291 1343 1381 1543 1609 2943 2949 3060 3065 3079 3082", "poses_and_their_eV_above_it_on_the_structures_mesh": [["C to 1 Si (×2)", 0.0], ["C to 1 Si (×2)", 0.18], ["no bond to the slab", 0.27], ["no bond to the slab", 0.29]], "structure_Å": "C1 0.00 0.00 2.32; H2 1.05 0.27 2.48; C3 -0.95 0.96 2.33; H4 -0.66 2.00 2.49; C5 -2.39 0.66 2.10; H6 -3.06 1.34 2.66; C7 -2.71 -0.77 2.33; H8 -3.76 -1.04 2.47; C9 -1.76 -1.74 2.32; H10 -2.04 -2.78 2.45; C11 -0.32 -1.44 2.09; H12 0.35 -2.11 2.64; Si(s) -2.75 1.06 0.16; Si(s) 0.08 -1.81 0.15"}, "run_times": ["a search for a fragment's poses with the learned potential PET-MAD (96 atoms): 813 s on 16 vCPUs (AMD EPYC).", "relaxations with a learned potential, and not DFT (96 atoms): 26 s on one shared H100.", "rev-vdW-DF2 relaxation of a slab, 6 runs (84 to 96 atoms): 23 to 482 s each on 16 vCPUs (AMD EPYC).", "rev-vdW-DF2 single point on a slab, with a search for lower electronic states, 3 runs (84 to 96 atoms): 16 to 240 s each on 16 vCPUs (AMD EPYC).", "r²SCAN+rVV10 single point on a slab, with a search for lower electronic states, 2 runs (84 to 96 atoms): 92 to 118 s each on 16 vCPUs (AMD EPYC).", "optB88-vdW single point on a slab, with a search for lower electronic states, 2 runs (84 to 96 atoms): 29 to 46 s each on 16 vCPUs (AMD EPYC).", "RPBE single point on a slab, with a search for lower electronic states, 2 runs (84 to 96 atoms): 31 to 41 s each on 16 vCPUs (AMD EPYC).", "rev-vdW-DF2 force constants of an adsorbate by finite differences in the DFT code, 2 runs (96 atoms): 638 to 651 s each on 16 vCPUs (AMD EPYC)."]}